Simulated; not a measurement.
{"formula": "CsK2Sb", "space_group": "Fm-3m", "property": "point defect", "of": {"defect": "interstitial Sb"}, "method": {"name": "r²SCAN+rVV10 supercell at one k-point, searched from several starting structures in PBEsol, corrected for its size, and set against HSE06's band edges", "program": "VASP 6.6.1, with our DFT code for the band edges and the permittivity, and pydefect 0.10.1 for the correction"}, "notes": ["Charges from +1 to −3 were calculated, in a supercell of 48 atoms whose images lie 12.1 Å apart. There, at one mean-value k-point, away from Γ, VASP relaxed 13 defect structures with PBEsol, and then, with r²SCAN+rVV10, the best at each charge that the defect held. A relaxation stops, often at its first step in the second functional, once it is predicted to gain under 4 meV more in the first or 8 meV in the second, and that gain is counted. One that runs out of steps may have up to 50 meV left. The size correction (after Kumagai and Oba) uses a static permittivity of 13.3.", "The band edges are HSE06's, by our DFT code, 1.8 eV apart. Aligned by the mean electrostatic potential, HSE06's valence-band top lies 0.20 eV below r²SCAN+rVV10's, and its conduction-band bottom 0.12 eV below r²SCAN+rVV10's, whose gap is 1.69 eV with the supercell's settings. These values leave out spin–orbit coupling, which narrows the ground state's gap by 0.15 eV. Unless it is said below, a deep level stays put while those edges move, so its depth changes by that edge's shift.", "Only its likeliest places were calculated, so a lower one may have been missed. Only the nearest neighbours are listed, so longer bonds may be left out.", "The remaining notes are on the crystal's structure and ground state.", "The gap in r²SCAN+rVV10 is typically 20 to 30% too narrow, by our tests.", "With spin–orbit coupling a gap in r²SCAN+rVV10 is usually too narrow, so it needn't be nearer the real one than the gap without."], "caution": "Some of these results are doubtful; see the notes after them.", "structure": {"cell": {"a": 8.547}, "sites": [["Cs", "4a", 0, 0, 0], ["K", "8c", 0.25, 0.25, 0.25], ["Sb", "4b", 0.5, 0.5, 0.5]], "relaxed_in": "r²SCAN+rVV10", "starting_structure": "a calculated one from the Materials Project"}, "values": {"stable_charges": null, "transition_levels": null, "formation_energy_with_fermi_level_at_valence_band_top_eV": null, "formation_energy_with_fermi_level_in_mid_gap_eV": null}, "ground_state": {"method": "r²SCAN+rVV10", "program": "our DFT code", "energy_above_hull_meV_per_atom": 0, "magnetic_order": "none"}, "notes_on_the_results": {"notes": ["The defect's levels aren't settled, since at a charge of −3 the whole cell rearranged. Started from the same rearrangement, the perfect supercell gains nothing that matters in PBEsol, so the rearrangement is the defect's own, and reaches too far for this cell.", "The study goes on without counting those runs of the defect, so none of the numbers below is settled. That leaves no calculated state at a charge of −3, though one there may be stable. It may lie far lower, so any formation energy below may be far too high, and any charge beyond those that were calculated is a guess. As the Fermi level rises through the gap, the defect's charge goes from 0 to −1. (0/−1) lies 0.90 eV above the valence-band top and 0.87 eV below the conduction-band bottom: its hole traps itself on and around one Sb (one with 5 Cs and 4 K neighbours). That comes from the closed shell's own orbital, counted from the band edge, which avoids the self-interaction that spreads such a carrier. This level moves with that edge, so HSE06's shift is no part of its depth. In our tests a carrier that spreads this far over its neighbours came out 0.2 to 0.3 eV too deep in a cell of the usual size.", "At a charge of −1, it has 1 Sb at 2.78 Å, 1 Cs at 3.35 Å and 2 K at 3.36 Å, and one Sb atom has moved 1.4 Å away from it. At a charge of 0 the defect has the trapped hole. 26% of its orbital is on one Sb, with 32% in all on two more Sb, up to 5.2 Å away. The first Sb's 5 bonds to Cs, of 3.34 to 3.90 Å, lengthen by between 0.07 and 0.20 Å, and its 4 bonds to K, of 3.40 Å, lengthen by 0.02 Å.", "Formation energy, not settled: 1.10 eV with the Fermi level in mid-gap (1.10 eV at the valence-band top and 0.22 eV at the conduction-band bottom), under the conditions of growth that favour the defect most, with a chemical potential, counted from the element at 0 K, of −0.57 eV for Sb, in equilibrium with solid CsSb from the Materials Project and solid K₅Sb₄ from the Materials Project. Under the conditions that favour it least, it costs 1.81 eV more.", "At a charge of 0 the defect can capture an electron from the conduction-band bottom, which frees 0.87 eV. Its luminescence isn't settled, since its levels aren't, so these numbers are only for information. The atoms then move, by 4.8 amu^½ Å in mass-weighted distance, and give 0.26 eV to phonons, so the emission peaks at 0.62 eV. Of that relaxation, 0.14 eV is the correction for the cell's size, mostly for the ions' polarisation beyond it. The motion and its forces are only those within the cell. By the forces that set off that motion, the phonons' mean energy is 15 meV, and so the Huang–Rhys factor is 18. That makes the band 0.14 eV wide at half its height in the cold, and 0.27 eV at 300 K. The two states' parabolas cross 0.37 eV up, which is the classical barrier to capture without light. Any error in HSE06's gap passes into these energies.", "At a charge of −3 at least one starting structure didn't settle, or rearranged the whole cell, and is left out.", "These further numbers aren't settled. A state at a charge of +1 isn't counted, since this method can't put a further, loosely held hole on the same footing as the trapped first one. If it is counted, then by r²SCAN+rVV10's own states, at +1, 0 and −1, without the trapped one, (+1/0) lies 0.05 eV above the valence-band top. A carrier in a wide orbital is counted from its band edge there, and moves with it from r²SCAN to HSE06. The energy of so spread a hole depends on the cell. At its one k-point, the perfect crystal's highest filled level lies 0.02 eV below the valence-band top."], "on_the_method": {"known_error": "This sort of defect wasn't checked systematically, but donors' levels deeper than 0.1 eV were 0.4 eV from measured ones on average, and anion vacancies' 0.6 eV; formation energies were 0.5 eV off for Schottky and Frenkel pairs, nearly all in halides, and a like calculation of neutral oxygen vacancies was 0.8 eV off."}}, "run_times": {"this_property": ["Our DFT code, r²SCAN single point, 2 runs (4 atoms): 3 s (4×4×4 k-mesh) and 3 s (6×6×6 k-mesh) on 4 vCPUs (AMD EPYC).", "Our DFT code, r²SCAN single point with band energies, 2 runs (4 atoms, 4×4×4 k-mesh): 3 s (bands at 11 k-points) and 4 s (bands at 32 k-points) on 4 vCPUs (AMD EPYC).", "Our DFT code, HSE06 single point with band energies (4 atoms, 4×4×4 k-mesh, bands at 1 k-point): 14 s on 16 vCPUs (AMD EPYC).", "Our DFT code, r²SCAN single point with band energies (4 atoms, 5×5×5 k-mesh, bands at 4 k-points): 5 s on 4 vCPUs (AMD EPYC).", "Our DFT code, r²SCAN DFPT Γ-point phonons, permittivity and Born charges with their ground state (4 atoms, 5×5×5 k-mesh, further k-points of its own for the field's response): 35 s on 4 vCPUs (AMD EPYC).", "pydefect, finite-size charge corrections, 19 runs: 2 to 4 s each on 4 vCPUs (Intel Xeon), summing to 43 s.", "Its runs, timed or not, include those on the perfect crystal, and any on an element, but not those behind its hull of competing phases."]}}